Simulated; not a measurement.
{"formula": "RbMgRhF6", "space_group": "Imma", "property": "refractive index and optical absorption", "method": {"name": "r²SCAN by independent particles, moved to HSE06's gap, without excitons, local fields, phonons or spin–orbit coupling", "program": "dft", "known_error": "In our tests on 54 crystals with direct gaps over 1.2 eV, it missed the refractive index measured below the gap by 3% on average, while Abbe numbers were about a quarter too high, and absorption near the edge was often only half the measured."}, "notes": ["If this gap lies between the filled and the empty d levels of Rh, excitations within that shell can absorb light far below it.", "The onsets share the error of HSE06's gap. In our tests on 13 compounds of Ru, Rh or Os without moments, to which it gave under 2.3 eV, HSE06's gap was always wider than the measured one, by 0.35 eV on average.", "Coordinates of k are in the reciprocal axes of the conventional cell.", "The remaining notes are on the crystal's structure and ground state.", "In our tests on compounds of Rh, Ir, Pd, Pt or Au with oxygen or a halogen, the gap in r²SCAN was typically 30 to 50% narrower than HSE06's, which may itself be too wide."], "values": {"refractive_index_at_long_wavelengths": 1.54, "electronic_permittivity": 2.37, "refractive_index_at_589_nm": 1.56, "refractive_index_at_589_nm_by_polarisation": {"along a": 1.61, "along b": 1.54, "along c": 1.52}, "birefringence_at_long_wavelengths": 0.065, "birefringence_at_589_nm": 0.087, "abbe_number": 33, "onset_of_direct_absorption_at_1_per_μm_eV": 3.97, "onset_above_band_gap_eV": 0.23, "onset_of_direct_absorption_at_10_per_μm_eV": 4.37, "direct_absorption_at_589_nm_per_μm": 0, "efficiency_of_an_ideal_solar_cell_0.5_μm_thick_by_direct_absorption_percent": 0.0}, "structure": {"cell": {"a": 7.206, "b": 7.247, "c": 10.395}, "sites": [["Rb", "4e", 0, 0.25, 0.6558], ["Mg", "4a", 0, 0, 0], ["Rh", "4c", 0.25, 0.25, 0.25], ["F", "4e", 0, 0.25, 0.3308], ["F", "4e", 0, 0.25, 0.9394], ["F", "16j", 0.1984, 0.0464, 0.1293]], "relaxed_in": "r²SCAN", "starting_structure": "a calculated one from the Alexandria database"}, "ground_state": {"method": "r²SCAN", "program": "dft", "energy_above_hull_meV_per_atom": 0, "magnetic_order": "none"}, "notes_on_the_results": {"notes": ["Every transition is moved up by 1.88 eV, which makes the least direct gap 3.80 eV, as in HSE06. The band gap in HSE06 is 3.74 eV, and without phonons nothing is absorbed between the two.", "The transition across r²SCAN's least direct gap, at the zone-boundary point k = (0, 0, 1), is forbidden or nearly so: its Kane energy 2|p|²/m is under 0.01 eV. No transition at that point up to 3.0 eV higher has a mean Kane energy of 1 eV.", "Some polarisation reaches 1 per μm at 3.97 eV, and at 4.86 eV all of them do, a spread of 0.89 eV. By axis, it is first reached at 3.97 eV along a, 4.86 eV along b and 3.97 eV along c.", "Up to 11 eV, the mean ε₂, smoothed by 0.1 eV, has peaks of 1.2 at 4.5 eV, 1.1 at 7.3 eV, 2.1 at 8.1 eV and 2.6 at 9.5 eV."]}, "run_times": {"this_property": ["HSE06 single point with band energies (18 atoms, 48 k-points, bands at 5 k-points): 27 s on 16 vCPUs (AMD EPYC).", "r²SCAN single point with independent-particle optics (18 atoms, 72 k-points, 36-point k-mesh for the optics, 145 bands, k·p interpolation between the k-points): 70 s on 4 vCPUs (AMD EPYC).", "r²SCAN single point with independent-particle optics (18 atoms, 72 k-points, 1 k-point for the optics, 37 empty bands): 18 s on 4 vCPUs (AMD EPYC).", "Together these used 13 vCPU-minutes."]}}